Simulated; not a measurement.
{"formula": "Sc4ZrCo", "space_group": "P4/mmm", "property": "Bader charges", "method": {"name": "r²SCAN, with Bader's analysis of the density", "program": "our DFT code", "known_error": "In our tests on over 100 crystals, our DFT code's and VASP's mean charges of an element differed by 0.01 e in the median, and by about 0.3 e at most, in perchlorates, where our DFT code's match a calculation with all the electrons."}, "notes": ["Sites are numbered by element in the order of the structure's list, and are given only where an element's atoms differ by 0.05 e or more.", "A Bader charge is not an oxidation state: in a salt it's usually smaller, and in an alloy it also counts how the atoms share the space.", "Our own script averages the atoms' charges, and gives any maximum of the density on a bond between two like atoms of a non-metal or metalloid to those atoms.", "Electrons between the atoms, as in an electride, count as an atom's unless the density has a maximum there.", "The remaining notes are on the crystal's structure and ground state.", "r²SCAN puts the magnetic metals Cr, Fe and Co too low in energy beside many of their compounds, so one that has been made can seem unstable, most of all where that element is among its competing phases.", "r²SCAN can give a metal moments that are too large, or that the real one lacks, and can choose the wrong order."], "caution": "The crystal's structure or ground state is in some doubt; see the notes after the results.", "values": {"mean_charges_e": {"Sc": 0.98, "Zr": -1.62, "Co": -2.29}, "charges_of_unlike_sites_e": {"Sc1": 1.16, "Sc2": 0.8}, "mean_basin_volumes_Å3": {"Sc": 16.5, "Zr": 36.8, "Co": 27.9}}, "structure": {"cell": {"a": 3.193, "c": 12.821}, "sites": [["Sc", "2g", 0, 0, 0.3819], ["Sc", "2h", 0.5, 0.5, 0.1763], ["Zr", "1a", 0, 0, 0], ["Co", "1d", 0.5, 0.5, 0.5]], "relaxed_in": "r²SCAN", "starting_structure": "a calculated one from the Alexandria database"}, "ground_state": {"method": "r²SCAN", "program": "our DFT code", "energy_above_hull_meV_per_atom": 36, "magnetic_order": "ferromagnetic", "kind_of_order_is_decided_in_this_method": false}, "notes_on_the_results": {"notes": ["The remaining notes are on the crystal's structure and ground state.", "The magnetic order is undecided, since the lowest states are too close to rank with confidence."]}, "run_times": {"this_property": ["Our DFT code, r²SCAN single point with Bader charges (6 atoms, 676 k-points, spin-polarised): 68 s on 4 vCPUs (Intel Xeon)."]}}